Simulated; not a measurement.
{"formula": "KEu2Si4O10F", "space_group": "P2_1/c", "property": "relaxed structure and formation energy", "method": {"name": "r²SCAN", "program": "dft", "known_error": "On oxides and halides in our tests, it missed measured formation enthalpies by 0.07 eV per atom and volumes by 1% on average. Its competing phases and elements may have used any of our builds. Put on one zero, their energies agreed within 0.13 meV per atom in nine of ten, but about one magnetic run in fifty ended in another state."}, "notes": ["A learned potential took the relaxation's first steps, and DFT finished it. No distortion of lower symmetry was looked for, except any that an order of spins or orbitals brings, so the crystal may be unstable against one.", "The hull is built from a list of measured and predicted phases of these elements, in the same method. Most of those were relaxed by a learned potential and then loosely by DFT, which in a few left the potential's cell as it was.", "A label such as Eu1 counts that element's sites, in the structure's order.", "Our list of phases has no other structure of this formula, so none was compared.", "r²SCAN can make the volume of a compound of divalent Eu 5% too small.", "r²SCAN can choose the wrong magnetic order, or give one to a crystal that really has none."], "caution": "Some of these results are doubtful; see the notes after them.", "values": {"formation_energy_eV_per_atom": -3.136, "energy_above_hull_meV_per_atom": 0, "cohesive_energy_eV_per_atom": 6.09, "band_gap_eV": 0.15, "gap_is_direct": true, "least_direct_gap_eV": 0.15, "density_g_per_cm3": 4.06, "volume_Å3_per_atom": 14.42, "magnetic_order": "ferromagnetic", "kind_of_order_is_decided_in_this_method": false, "net_moment_μB_per_formula_unit": 14.0, "dimensions_of_bonding": 3, "is_polar": false, "nearest_neighbours_Å": {"Si–O": 1.58, "Eu–F": 2.41, "K–O": 2.69}, "neighbours": {"K": "8 O at 2.69 to 3.37 Å, 1 F at 3.19 Å and 1 Si at 3.37 Å [2 more O at 3.61 to 3.63 Å]", "Eu1": "1 F at 2.42 Å and 6 O (5 at 2.50 to 2.60 and 1 at 3.24 Å) [1 more O at 3.44 Å]", "Eu2": "2 F at 2.41 and 2.61 Å and 6 O at 2.52 to 2.94 Å [1 more O at 3.50 Å]", "Si1, Si2, Si3 and Si4": "4 O at 1.58 to 1.65 Å [SiO₄ tetrahedron, angles 102 to 116°]", "O1 and O3": "2 Si at 1.63 to 1.64 Å (133 to 141° apart) and 1 K at 2.90 to 2.99 Å", "O2": "2 Si at 1.63 and 1.64 Å (127° apart) and 1 K at 3.37 Å", "O4": "2 Si at 1.64 and 1.65 Å (131° apart) and 2 K at 2.69 and 3.21 Å", "O5": "2 Si at 1.64 Å (132° apart), 1 K at 3.18 Å and 1 Eu at 3.24 Å", "O6 and O7": "1 Si at 1.58 to 1.59 Å, 2 Eu at 2.50 to 2.53 Å and 1 K at 2.71 to 2.76 Å", "O8": "2 Si at 1.64 and 1.65 Å (144° apart) and 1 Eu at 2.94 Å", "O9 and O10": "1 Si at 1.59 Å and 3 Eu at 2.53 to 2.87 Å", "F": "3 Eu (1 at 2.41, 1 at 2.42 and 1 at 2.61 Å) and 1 K at 3.19 Å"}, "shortest_distances_of_other_pairs_Å": {"Si–Si": 2.93, "Eu–Si": 3.34, "Eu–Eu": 3.6, "K–Eu": 3.85}, "lowest_mixture_of_other_formulas": [{"formula": "Eu5Si3O12F", "space_group": "P6_3/m", "share_of_atoms": 0.406, "formation_energy_eV_per_atom": -3.406, "structure_is_from": "the Materials Project"}, {"formula": "K2Si7O15", "space_group": "Cc", "share_of_atoms": 0.36, "formation_energy_eV_per_atom": -2.923, "structure_is_by_analogy": true}, {"formula": "K2Si4O9", "space_group": "P6_3/m", "share_of_atoms": 0.165, "formation_energy_eV_per_atom": -2.862, "structure_is_from": "the Materials Project"}, {"formula": "KEu4F10", "space_group": "I4/m", "share_of_atoms": 0.054, "formation_energy_eV_per_atom": -4.051, "structure_is_by_analogy": true}, {"formula": "Si", "share_of_atoms": 0.015}], "energy_above_that_mixture_meV_per_atom": -11}, "measured": ["Measured at an unlisted temperature: a = 11.499 Å, b = 8.488 Å, c = 12.915 Å and β = 123.48° (Zeitschrift für Kristallographie 209, 348, 1994; COD 8104030). The relaxed volume is 1.2% smaller. In the measured cell, the relaxed fractional coordinates put every atom within 0.06 Å of its measured place.", "Measured: volume 14.60 Å³/atom (diffraction)."], "structure": {"cell": {"a": 11.474, "b": 8.412, "c": 12.881, "beta": 123.36}, "sites": [["K", "4e", 0.1044, 0.2183, 0.073], ["Eu", "4e", 0.4186, 0.221, 0.9601], ["Eu", "4e", 0.4332, 0.0202, 0.7208], ["Si", "4e", 0.1238, 0.5343, 0.2427], ["Si", "4e", 0.1926, 0.5229, 0.9172], ["Si", "4e", 0.2474, 0.6556, 0.7319], ["Si", "4e", 0.2557, 0.6221, 0.5046], ["O", "4e", 0.027, 0.5432, 0.8615], ["O", "4e", 0.1247, 0.5621, 0.3695], ["O", "4e", 0.1258, 0.7098, 0.1888], ["O", "4e", 0.2056, 0.5779, 0.5983], ["O", "4e", 0.2157, 0.5163, 0.8024], ["O", "4e", 0.2474, 0.0744, 0.7643], ["O", "4e", 0.2641, 0.127, 0.5046], ["O", "4e", 0.2679, 0.6835, 1.0012], ["O", "4e", 0.4001, 0.5414, 0.5454], ["O", "4e", 0.403, 0.7198, 0.8102], ["F", "4e", 0.4277, 0.1878, 0.2866]], "relaxed_in": "r²SCAN", "before_relaxation": {"source": "a measured one from the Crystallography Open Database", "space_group": "P2_1/c", "cell": {"a": 11.499, "b": 8.488, "c": 12.915, "beta": 123.48}, "sites": [["K", "4e", 0.107, 0.216, 0.074], ["Eu", "4e", 0.418, 0.218, 0.96], ["Eu", "4e", 0.433, 0.018, 0.721], ["Si", "4e", 0.123, 0.533, 0.242], ["Si", "4e", 0.191, 0.526, 0.915], ["Si", "4e", 0.247, 0.659, 0.731], ["Si", "4e", 0.255, 0.623, 0.504], ["O", "4e", 0.027, 0.542, 0.861], ["O", "4e", 0.1249, 0.562, 0.3689], ["O", "4e", 0.128, 0.707, 0.19], ["O", "4e", 0.2029, 0.584, 0.5959], ["O", "4e", 0.213, 0.522, 0.8], ["O", "4e", 0.246, 0.074, 0.764], ["O", "4e", 0.263, 0.123, 0.501], ["O", "4e", 0.268, 0.687, 0.999], ["O", "4e", 0.398, 0.544, 0.546], ["O", "4e", 0.402, 0.718, 0.809], ["F", "4e", 0.426, 0.183, 0.287]]}}, "notes_on_the_results": {"notes": ["Through its 6 O and 1 F, Eu1 shares a face with 1 Eu, edges with 3 Eu and 1 Si, and corners with 1 Eu and 5 Si. Through its 6 O and 2 F, Eu2 shares a face with 1 Eu, edges with 4 Eu and 1 Si, and corners with 1 Eu and 5 Si. Through its 4 O, Si1 shares corners with 2 Eu and 3 Si (Si–O–Si 127 to 141°). Through its 4 O, Si2 shares edges with 2 Eu, and corners with 3 Si (Si–O–Si 132 to 144°). Through their 4 O, Si3 and Si4 each share corners with 4 Eu and 3 Si (Si–O–Si 127 to 144°). That count leaves out K.", "The formation energy is relative to bcc K, distorted bcc Eu (antiferromagnetic in r²SCAN), diamond Si, O₂ molecules and F₂ molecules.", "The relaxed crystal is itself among the listed phases, one from the Materials Project, and the Materials Project or the COD lists a sample in its space group.", "Going by its formulas, the lowest mixture of competing phases holds more trivalent Eu than the crystal does. r²SCAN binds that ion too weakly, and so puts the crystal too low against that mixture.", "The magnetic order is undecided, since the lowest states are too close to rank with confidence.", "The band gap is direct, at Γ. Both edges of the gap belong to the majority spin. r²SCAN puts europium's filled 4f states too high, so the real gap may be much wider than r²SCAN's."]}, "run_times": {"relaxation_and_ground_state": ["The learned potential PET-OMat, first guess at the structure, which DFT may not use (72 atoms): 21 s on 4 vCPUs (AMD EPYC).", "r²SCAN single point, 61 runs (spin-polarised): from 18 s (72 atoms, 16 k-points, light settings) to 3.5 min (72 atoms, 48 k-points) on 16 vCPUs (AMD EPYC), summing to 65 min.", "r²SCAN relaxation (72 atoms, 24 k-points, spin-polarised, 7 steps): 2.8 min on 16 vCPUs (AMD EPYC).", "r²SCAN single point with band energies, 2 runs (72 atoms, 48 k-points, spin-polarised): 95 s (bands at 11 k-points) and 2.5 min (bands at 76 k-points) on 16 vCPUs (AMD EPYC).", "Together these used 19 vCPU-hours."]}}